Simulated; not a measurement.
{"formula": "Rb2P2S6", "space_group": "Immm", "property": "electric field gradients and quadrupole couplings", "method": {"name": "r²SCAN+rVV10", "program": "dft", "known_error": "In our tests on 74 crystals, 83 quadrupole couplings of various elements lay typically 10% from the measured ones, and within 25% four times in five, though small ones can be far off."}, "notes": ["The gradients are for atoms at rest. Vzz is the tensor's principal value of largest size. A coupling is the size of eQVzz/h, for the isotope's tabulated quadrupole moment Q (Stone, IAEA, INDC(NDS)-0833, 2021). A site's number counts its element's sites in the structure's order.", "The remaining notes are on the crystal's structure and ground state.", "The gap in r²SCAN+rVV10 is typically 20 to 30% too narrow, by our tests."], "structure": {"cell": {"a": 6.932, "b": 8.335, "c": 9.225}, "sites": [["Rb", "4g", 0, 0.2632, 0], ["P", "4i", 0, 0, 0.34], ["S", "4h", 0, 0.1876, 0.5], ["S", "8m", 0.2445, 0, 0.2304]], "relaxed_in": "r²SCAN+rVV10", "starting_structure": "a calculated one from the Materials Project"}, "values": {"sites": {"Rb": {"Vzz_1e21_V_per_m2": 2.55, "asymmetry": 0.46, "Vzz_axis": "along b", "isotope": "87Rb", "quadrupole_coupling_size_MHz": 8.22, "highest_NQR_line_MHz": 4.26}, "P": {"Vzz_1e21_V_per_m2": -5.01, "asymmetry": 0.48}, "S1": {"Vzz_1e21_V_per_m2": -20.1, "asymmetry": 0.58, "isotope": "33S", "quadrupole_coupling_size_MHz": 33.8, "highest_NQR_line_MHz": 17.8}, "S2": {"Vzz_1e21_V_per_m2": 18.7, "asymmetry": 0.14, "isotope": "33S", "quadrupole_coupling_size_MHz": 31.4, "highest_NQR_line_MHz": 15.7}}}, "ground_state": {"method": "r²SCAN+rVV10", "program": "dft", "energy_above_hull_meV_per_atom": 0, "magnetic_order": "none"}, "run_times": {"this_property": ["r²SCAN+rVV10 single point with electric field gradients (10 atoms, 144 k-points): 17 s on 4 vCPUs (AMD EPYC)."]}}